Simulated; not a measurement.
{"formula": "CuInSeS", "space_group": "Cc", "property": "point defect", "of": {"defect": "Co on Cu's site"}, "method": {"name": "DD-RSH-CAM supercell at one k-point, with the atoms held where r²SCAN left them after a search in PBEsol, and corrected for its size", "program": "VASP 6.6.1, with our DFT code for the band gap and the permittivities, and pydefect 0.10.1 for the correction", "known_error": "Only four levels of V to Ni in semiconductors were checked, which were 0.5 eV from measured ones on average and up to 1.2."}, "notes": ["Charges from +4 to −2 were calculated, in a supercell of 48 atoms whose images lie 10.6 Å apart. There, at one mean-value k-point, away from Γ, VASP relaxed 37 defect structures with PBEsol, and then, with r²SCAN, the best at each charge that the defect held. A relaxation stops, often at its first step in the second functional, once it is predicted to gain under 4 meV more in the first or 8 meV in the second, and that gain is counted. One that runs out of steps may have up to 50 meV left. The size correction (after Kumagai and Oba) uses a static permittivity of 11.5 to 12.0 by axis, from our DFT code's perturbation theory with r²SCAN. That functional gives this crystal a direct gap of only 0.25 eV, so the permittivity is a rough one, from a coarse k-mesh that avoids the points of high symmetry.", "Only the nearest neighbours are listed, so longer bonds may be left out.", "The remaining notes are on the crystal's structure and ground state.", "r²SCAN puts Cu's and Ag's filled d levels too high, so such a compound's gap is typically 0.6 to 1.1 eV too narrow, and can close."], "caution": "Some of these results are doubtful; see the notes after them.", "structure": {"cell": {"a": 8.006, "b": 8.007, "c": 6.958, "beta": 125.06}, "sites": [["Cu", "4a", 0, 0.1088, 0], ["In", "4a", 0.0193, 0.3709, 0.4992], ["Se", "4a", 0.3713, 0.1419, 0.2489], ["S", "4a", 0.401, 0.3873, 0.7497]], "relaxed_in": "r²SCAN", "starting_structure": "a calculated one from the Open Quantum Materials Database"}, "values": {"host_band_gap_eV": 1.38, "stable_charges": null, "transition_levels": [{"charges": "+4/+1", "above_valence_band_eV": null, "below_conduction_band_eV": null}, {"charges": "+1/0", "above_valence_band_eV": null, "below_conduction_band_eV": null}]}, "ground_state": {"method": "r²SCAN", "program": "our DFT code", "energy_above_hull_meV_per_atom": 2, "magnetic_order": "none"}, "notes_on_the_results": {"notes": ["Those differ slightly, which adds to the error of any difference between the runs, and can by itself fail a check.", "VASP then ran DD-RSH-CAM on four of the defect's structures and on the perfect cell, with the atoms held. Those are the states that were stable in r²SCAN or might become so, with any other spin that lay lowest in PBEsol but that neither of the two could hold, and the hybrid hasn't tested any other charge. The valence-band top is the perfect cell's highest level, moved by r²SCAN's step from its k-point to the true top, and the gap of 1.4 eV is DD-RSH-CAM's by our DFT code. DD-RSH-CAM's share of exact exchange falls from 100% at short range to 10% at long range, which is the inverse of the crystal's electronic permittivity, and is half way between at 0.4 Å. In our tests DD-RSH-CAM gives Cu₂O its measured gap, but makes those of CuCl, CuBr and CuI 0.5 to 0.8 eV too wide.", "As the Fermi level rises through the gap, the defect's charge seems to go from +4 to +1, then 0. (+4/+1) isn't settled: at a charge of +3, a further electron may well be held like the one before it, but this method can't show by how much. The charge of +1 may not be stable at all, since the state at a charge of +2 may lie lower. (+1/0) isn't settled: at a charge of 0, a further electron may well be held like the one before it, but this method can't show by how much. It isn't known whether the defect can turn negative.", "Counting from the valence-band top, the study from r²SCAN's energies, in HSE06's gap of 1.0 eV, has (+1/0) at 0.93 eV. That puts (+1/0) 0.08 eV below HSE06's conduction-band bottom.", "At a charge of +1, with three unpaired electrons and 97% of the atoms' spin on one Co, it has 2 S at 2.30 Å and 2 Se at 2.44 Å, where Cu had 2 S at 2.29 Å and 2 Se at 2.45 Å. At a charge of +4, with two unpaired electrons and 49% of the atoms' spin on one Co, it has 2 S at 2.26 Å and 2 Se at 2.40 Å, where Cu had 2 S at 2.29 Å and 2 Se at 2.45 Å.", "In DD-RSH-CAM some of the charge is in a band at a charge of +2, so that state is left out.", "At a charge of +4, DD-RSH-CAM leaves a force of 0.8 eV/Å, net of any in the perfect cell, on an atom, so that state might gain up to some tenths of an eV by relaxing.", "Where Co has a partly filled d or f shell, its levels are less sure, since its structures and spins come from semilocal functionals, and a hybrid too can misplace such a shell. At a charge of +4 the host's own atoms have taken moments in the hybrid, which the runs without spin lack. That can make it far too stable, so these levels and energies can't be trusted.", "These further numbers aren't settled. By DD-RSH-CAM's own states, at +4, +2, +1 and 0, (+4/+1) lies 0.53 eV above the valence-band top, and (+1/0) lies 1.02 eV inside the conduction band."]}, "run_times": {"this_property": ["Our DFT code, r²SCAN DFPT permittivity and Born charges with their ground state (8 atoms, 200 k-points, 847-point k-mesh for the density and further k-points of its own for the field's response): 1.8 min on 16 vCPUs (AMD EPYC).", "Our DFT code, RPA@r²SCAN dielectric matrix at one q-point with its ground state (8 atoms, 4 k-points, 762 empty bands, 150 eV screening cutoff): 23 s on 16 vCPUs (Intel Xeon).", "Our DFT code, DD-RSH-CAM single point (8 atoms, 75 k-points): 2.2 min on 16 vCPUs (AMD EPYC).", "Our DFT code, DD-RSH-CAM's screened stand-in single point with band energies (8 atoms, 75 k-points, bands at 1 k-point): 1.9 min on 16 vCPUs (Intel Xeon).", "Our DFT code, r²SCAN single point (8 atoms, 60 k-points): 11 s on 4 vCPUs (AMD EPYC).", "Our DFT code, HSE06 single point with band energies (8 atoms, 75 k-points, bands at 1 k-point): 77 s on 16 vCPUs (AMD EPYC).", "Our DFT code, r²SCAN single point with band energies (8 atoms, 5×5×5 k-mesh, bands at 4 k-points): 16 s on 4 vCPUs (AMD EPYC).", "Our DFT code, r²SCAN DFPT permittivity and Born charges with their ground state (8 atoms, 48 k-points): 2.9 min on 16 vCPUs (AMD EPYC).", "Our DFT code, r²SCAN DFPT Γ-point phonons with their ground state (8 atoms, 48 k-points): 13 min on 16 vCPUs (AMD EPYC).", "pydefect, finite-size charge corrections, 40 runs: 2 to 4 s each on 4 vCPUs, summing to 89 s.", "Its runs, timed or not, include those on the perfect crystal, and the semilocal search for the defect's structures."]}}